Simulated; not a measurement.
{"material": "Pm-3m ScAl₃(111) on Pm-3m NbIr₃(111)", "family": "joints between two conductors", "design": {"substrate": "NbIr3", "film": "ScAl3", "fit": 1}, "method": "One abrupt interface between two stoichiometric slabs in vacuum, at 0 K, with the film strained to the substrate. Indices are on the axes of each space group's standard setting. Each crystal was relaxed beforehand in r²SCAN+rVV10 in VASP. The learned potential PET-MAD ranked its faces and endings, and with D3 chose the arrangement, and but for magnetic metals and some other magnets set the film's thinning and inner displacements and each slab's far face, which DFT holds as they are. r²SCAN+rVV10 in our DFT code (PAW, 480 eV, dipole correction) relaxed up to 6 Å on each side of the interface, and the same atoms of each slab alone, for up to three pairs of endings. The values are those of the pair with the highest work of separation less the cost of its two cuts, which is the potential's less what the bare slabs gain in DFT.", "check_against_measurements": {"summary": "The works were compared with published values for 30 pairs. The 6 pairs of solid elements, whose values rest on estimated surface energies, were 0.27 J/m² off (root mean square), but the 24 of a metal on a carbide, nitride or boride, mostly measured as liquid drops and then raised by 28% (the median by which the solid metals' calculated surface energies exceed their liquids' measured surface tensions), were 1.3 J/m² too high on average, and their differences hardly beat predicting none (1.15 against 1.26 J/m²). The work functions of 41 faces, nearly all of elements, were 0.31 eV off, and 0.11 eV too low on average. Works between other compounds, and the distance, are unchecked. About a fifth of the library was added after this comparison: most of its magnets, ordered alloys and semimetals, every crystal of over 24 atoms, and those with Pr, Nd or a noble gas.", "properties": {"work of separation": {"bar": "missed, with an error in a change of 1.18 J/m², against a bar of 0.45 and 1.44 for predicting no change", "least_change_taken_as_resolved": "1.45 J/m²"}, "contact potential": {"bar": "missed, with an error in a change of 0.41 eV, against a bar of 0.30 and 0.82 for predicting no change", "least_change_taken_as_resolved": "0.45 eV"}}}, "warnings": ["Nothing tests how far the two crystals would react in time, or whether this interface could be grown. Other faces, endings or oxygen contents can give very different values."], "substrate": {"formula": "NbIr3", "space_group": "Pm-3m", "lattice_lengths_A": [3.888, 3.888, 3.888], "face": "(111)", "cells_in_the_ending": 1, "outer_planes_before_relaxing": "NbIr₃, NbIr₃ at 2.2 Å", "on_the_relaxed_bare_face": "each element's outermost atom lies at a depth of 0.0 Å for Ir and 0.0 Å for Nb", "bare_work_function_eV": 5.35}, "film": {"formula": "ScAl3", "space_group": "Pm-3m", "lattice_lengths_A": [4.079, 4.079, 4.079], "face": "(111)", "cells_in_the_ending": 1, "outer_planes_before_relaxing": "ScAl₃, ScAl₃ at 2.4 Å", "on_the_relaxed_bare_face": "each element's outermost atom lies at a depth of 0.0 Å for Al and 0.3 Å for Sc", "note": "The lattice lengths are the unstrained crystal's, and the bare levels the strained film's.", "bare_work_function_eV": 4.45}, "fit": "1 cell of ScAl₃(111) on 1 of NbIr₃(111), with [1-10] along [10-1], in 26.2 Å² and 44 atoms; the film is strained by −4.7% and −4.7% in the plane and +2.0% along its normal", "values": {"work_of_separation_J_per_m2": 4.98, "shortest_distance_across_A": 2.67, "contact_potential_eV": -0.91}, "standard_errors": {}, "definitions": {"work_of_separation_J_per_m2": "The energy to part the interface into two relaxed slabs, with the film still strained.", "shortest_distance_across_A": "The shortest distance between an atom of the substrate and one of the film.", "contact_potential_eV": "The film's work function less the substrate's, on the bare faces that join."}, "search": ["the learned potential PET-MAD, with D3's dispersion, relaxed 32 placings, and has a work of separation of 5.20 J/m² for this one", "NbIr₃ ends, before relaxing and in one cell of its face, in NbIr₃, NbIr₃ at 2.2 Å", "ScAl₃ ends, before relaxing and in one cell of its face, in ScAl₃, ScAl₃ at 2.4 Å"], "other_endings": [], "bonding": "shortest distance across 2.67 Å (Al–Ir, the film's atom first); contacts within 1.17 times their covalent radii and 0.7 Å of both atoms' shortest: Al–Ir 22.9 per nm² at 2.67 Å, Sc–Ir 11.5 per nm² at 2.75–2.76 Å, Al–Nb 11.5 per nm² at 2.78 Å", "structure": {"cell_A": [[5.498, 0.0, 0.0], [-2.749, 4.762, 0.0], [0.0, 0.0, 38.4]], "symbols": "Nb Ir Ir Ir Nb Ir Ir Ir Nb Ir Ir Ir Nb Ir Ir Ir Nb Ir Ir Ir Nb Ir Ir Ir Sc Al Al Al Sc Al Al Al Sc Al Al Al Sc Al Al Al Sc Al Al Al", "substrate_atoms": 24, "positions_from_the_learned_potential_A": [[2.75, 1.59, 7.7], [-1.34, 3.95, 7.72], [0.0, 1.62, 7.72], [1.34, 3.95, 7.72], [-0.0, 3.18, 9.84], [4.12, 0.79, 9.89], [2.75, 3.17, 9.89], [1.38, 0.8, 9.89], [0.0, 0.0, 12.14], [1.37, 2.38, 12.14], [2.75, -0.0, 12.14], [-1.37, 2.38, 12.14], [2.75, 1.59, 14.33], [-1.37, 3.97, 14.38], [0.0, 1.59, 14.38], [1.37, 3.97, 14.38], [-0.0, 3.17, 16.69], [4.12, 0.79, 16.62], [2.75, 3.17, 16.62], [1.38, 0.8, 16.62], [2.75, 4.76, 18.74], [1.39, 2.37, 18.88], [2.75, 0.02, 18.88], [4.11, 2.37, 18.88], [2.74, 1.59, 30.56], [1.38, 3.97, 30.7], [-1.39, 3.97, 30.7], [-0.01, 1.57, 30.7], [-0.0, 3.17, 28.18], [1.37, 0.79, 28.23], [4.13, 0.79, 28.23], [2.75, 3.18, 28.24], [2.75, 4.76, 25.83], [4.12, 2.38, 25.83], [1.37, 2.38, 25.82], [0.0, 4.76, 25.83], [2.75, 1.59, 23.44], [1.37, 3.97, 23.44], [-1.38, 3.97, 23.44], [-0.0, 1.58, 23.44], [-0.0, 3.17, 21.1], [1.38, 0.8, 21.01], [4.11, 0.8, 21.01], [2.75, 3.16, 21.01]], "relaxed_positions_A": [[2.75, 1.59, 7.7], [-1.34, 3.95, 7.72], [0.0, 1.62, 7.72], [1.34, 3.95, 7.72], [-0.0, 3.18, 9.84], [4.12, 0.79, 9.89], [2.75, 3.17, 9.89], [1.38, 0.8, 9.89], [0.0, 0.0, 12.14], [1.37, 2.38, 12.14], [2.75, 0.0, 12.14], [-1.37, 2.38, 12.14], [2.75, 1.59, 14.33], [-1.37, 3.96, 14.39], [0.0, 1.59, 14.39], [1.38, 3.97, 14.39], [0.01, 3.17, 16.7], [4.13, 0.79, 16.63], [2.75, 3.17, 16.62], [1.38, 0.79, 16.62], [2.76, 4.76, 18.78], [1.4, 2.37, 18.88], [2.75, 0.02, 18.88], [4.11, 2.37, 18.88], [2.73, 1.6, 30.61], [1.36, 3.98, 30.75], [-1.4, 3.98, 30.74], [-0.02, 1.58, 30.75], [-0.02, 3.18, 28.22], [1.35, 0.8, 28.28], [4.11, 0.8, 28.28], [2.73, 3.19, 28.28], [2.73, 4.77, 25.87], [4.11, 2.39, 25.87], [1.36, 2.39, 25.87], [-0.01, 4.77, 25.87], [2.74, 1.59, 23.47], [1.37, 3.97, 23.48], [-1.38, 3.97, 23.48], [-0.01, 1.59, 23.48], [0.0, 3.17, 21.12], [1.39, 0.8, 21.05], [4.11, 0.8, 21.04], [2.75, 3.15, 21.05]], "largest_force_eV_per_A": 0.01}, "run_times": ["structure search with the learned potential PET-MAD and D3 (44 atoms): 104 s on 16 vCPUs (AMD EPYC).", "r²SCAN+rVV10 relaxation of a slab in our DFT code, 3 runs (20 to 44 atoms): 26 to 77 s each on 16 vCPUs (AMD EPYC).", "r²SCAN+rVV10 single point of a slab in our DFT code, 3 runs (20 to 44 atoms): 13 to 70 s each on 16 vCPUs (AMD EPYC)."]}